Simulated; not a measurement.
{"material": "amorphous Ti₈₈Bi₁₂ oxide", "nominal_atomic_percent": {"Bi": 4.08, "O": 65.99, "Ti": 29.93}, "how_its_cells_were_made": "The learned potential PET-MAD-S 1.6 cooled 6 melts of about 100 atoms (starting temperature 2900 to 3500 K) at 63 to 77 K/ps, with its pressure corrected to DFT's, to 45% of their starting temperature, and then to 300 K in a few ps. VASP, in r²SCAN+rVV10 without spin, then relaxed each glass's atoms and volume at 0 K. Springs kept the hot anions from pairing. So fast a quench leaves more disorder than a real glass has, and the composition may really crystallise or unmix.", "cell": "Number 1 of 6. One cell's values scatter about the glass's.", "atoms_in_the_cell": {"Bi": 4, "O": 66, "Ti": 30}, "structure": {"method": "A learned potential's quench, last relaxed in r²SCAN+rVV10 by our DFT code.", "cubic_cell_side_angstrom": 10.55, "positions_angstrom": {"Bi": [[5.79, 7.55, 7.92], [0.12, 8.85, 2.79], [0.99, 3.15, 2.36], [8.7, 5.65, 1.41]], "O": [[7.38, 8.71, 5.66], [5.43, 5.27, 3.93], [9.66, 2.09, 8.38], [9.88, 9.55, 4.66], [5.92, 1.64, 0.63], [6.99, 1.94, 8.49], [0.53, 5.22, 6.2], [2.0, 9.23, 3.92], [10.48, 4.46, 8.91], [4.86, 2.69, 2.91], [7.28, 1.85, 3.13], [3.17, 9.79, 7.2], [5.73, 10.4, 3.27], [8.44, 8.54, 8.13], [1.1, 2.64, 7.13], [3.77, 7.2, 2.69], [10.23, 9.69, 10.03], [10.15, 4.47, 3.59], [2.93, 4.14, 6.89], [6.9, 6.14, 9.01], [7.02, 2.75, 5.4], [3.99, 6.37, 7.79], [0.61, 2.05, 0.17], [6.36, 7.82, 3.53], [1.43, 0.36, 8.73], [9.45, 2.83, 5.75], [6.95, 7.28, 1.28], [0.14, 0.31, 1.89], [8.95, 0.44, 6.76], [3.01, 4.42, 2.08], [9.72, 2.13, 3.21], [2.12, 7.72, 6.18], [2.24, 3.29, 4.41], [8.22, 3.99, 7.55], [8.94, 6.83, 3.41], [8.05, 3.99, 10.35], [3.05, 8.77, 9.41], [5.6, 4.17, 7.41], [6.29, 6.44, 6.15], [4.6, 6.65, 0.36], [5.51, 4.76, 1.52], [3.75, 1.01, 4.9], [2.98, 0.72, 0.01], [2.66, 4.38, 9.58], [5.32, 10.47, 9.07], [4.21, 8.67, 5.07], [4.88, 9.05, 1.15], [9.92, 6.97, 10.28], [9.3, 7.16, 5.83], [8.23, 9.8, 2.44], [5.13, 4.0, 9.81], [1.41, 6.76, 8.37], [1.1, 6.83, 3.74], [2.18, 6.45, 0.47], [0.03, 4.47, 0.81], [8.56, 1.55, 0.41], [1.46, 0.8, 5.83], [4.64, 3.23, 5.26], [3.69, 1.91, 7.87], [1.87, 9.17, 1.18], [6.11, 0.39, 5.73], [7.4, 9.58, 10.54], [0.31, 9.35, 7.2], [7.91, 5.02, 4.97], [7.73, 4.09, 2.52], [3.19, 5.77, 4.98]], "Ti": [[3.55, 0.26, 8.91], [2.78, 10.11, 5.35], [3.74, 5.02, 0.41], [1.16, 0.18, 0.19], [10.33, 6.0, 4.59], [8.51, 3.26, 4.09], [5.68, 1.58, 4.43], [6.14, 4.59, 5.66], [8.03, 2.07, 6.98], [6.59, 9.08, 1.75], [7.69, 6.97, 4.85], [2.53, 5.96, 6.85], [8.9, 8.56, 9.79], [0.82, 5.85, 9.93], [5.87, 9.36, 4.71], [2.87, 7.46, 4.25], [5.47, 6.5, 2.21], [0.3, 0.87, 7.39], [6.27, 3.02, 1.82], [10.25, 3.89, 7.13], [3.29, 8.17, 0.6], [6.73, 0.74, 9.89], [9.76, 3.0, 10.05], [3.84, 4.21, 3.78], [3.97, 3.65, 8.38], [8.87, 0.91, 2.07], [9.21, 9.1, 6.22], [1.83, 8.58, 7.85], [6.91, 4.37, 8.91], [2.68, 2.43, 5.94]]}}, "density": {"method": "The volume that VASP's r²SCAN+rVV10 gave after the learned potential's quench.", "known_error": "It was 4% from the measured density (root mean square) in 45 oxide glasses and dense films.", "g_per_cm3": 4.71}, "thermal_conductivity": {"method": "Calculated by the harmonic theory of Allen and Feldman, in r²SCAN+rVV10 without spin, by our plane-wave PAW DFT code. That relaxed the cell's atoms again at its volume, to 0.003 eV/Å, and found its force constants by perturbation theory, at 500 eV and Γ. They were interpolated to 4×4×4 wavevectors, with the long-ranged forces of the Born charges. A mode's diffusivity sums its couplings to the others by the heat flux, and we gave that sum's delta function a Gaussian's standard deviation of 1.2 meV, which is four spacings of the lower half of the modes. The modes have Bose–Einstein statistics, and the structure is frozen at every temperature. Anharmonicity, the long free paths of sound waves, any electrons' heat and a film's interfaces are left out.", "known_error": "It usually reads low, and it failed its check on films. For about 55 bulk oxide glasses at room temperature, it gave a median 0.8 of the measured value, and 0.65 to 1.1 for eight in ten. About a quarter of those were measured as diffusivities, which we multiplied by our own heat capacities. For 19 oxide and nitride films the median was 0.8 too, but that range was 0.5 to 1.6, and it predicted the changes between one laboratory's films no better than assuming none. In–Zn and In–Ga–Zn oxides read 0.45 to 0.75, and no oxide of Hf or Zr could be checked. Other temperatures are nearly unchecked, and the cold values can be much lower still, as Si₃N₄'s was at 100 K.", "at_300_k_w_per_m_k": 1.09, "along_x_y_and_z_at_300_k_w_per_m_k": [1.1, 1.16, 1.01], "by_temperature_w_per_m_k": {"100 K": 0.459, "150 K": 0.696, "200 K": 0.872, "250 K": 0.998, "300 K": 1.09, "400 K": 1.2, "500 K": 1.27, "600 K": 1.3}}, "dielectric_response": {"method": "Perturbation theory in r²SCAN+rVV10 by our DFT code, on a shifted 2×2×2 mesh, with the ions' part from the harmonic modes at Γ. One soft mode can dominate that part in a cell.", "known_error": "These weren't themselves checked against measurements. In 356 oxide cells both constants were a median 2% above those of a method in VASP, whose static constant erred by about 25% against measured oxides. That one was 1.6 to 1.8 times too high for five of nine films with much La or Zr, and only 0.4 to 0.6 of the four highest measured constants, those of Nb₂O₅, SrTa₂O₆, LaLuO₃ and a bismuth borate.", "electronic_dielectric_constant": 5.75, "static_dielectric_constant": 31.8, "mean_born_charges_e": {"Bi": 4.86, "O": -2.69, "Ti": 5.28}}, "run_times": ["r²SCAN+rVV10 relaxation, perturbation theory with a field and Allen–Feldman sums in our DFT code (100 atoms): 507 s on 16 vCPUs (AMD EPYC)."]}